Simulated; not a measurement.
{"material": "GaS on WSSe", "family": "stacked monolayers of unlike semiconductors", "design": {"first": "WSSe", "second": "GaS"}, "what": "The band offsets of one monolayer on another. The barrier for an electron is the second sheet's conduction edge less the first's, and for a hole the first's valence edge less the second's. Where a sheet's two faces are of different elements, the one named last faces the other sheet. A polar sheet's free structure may be given either way up. No sheet's stability was tested. Structures are Cartesian, in Å.", "method": "Each free sheet is relaxed in r²SCAN+rVV10 within its structure type, after a rough relaxation in PBEsol. Its band edges against the vacuum are HSE06's, with r²SCAN's shift by spin–orbit coupling. A slightly strained common cell, relaxed in r²SCAN+rVV10, adds the dipole that joining makes. It stands for a twisted or incommensurate stack, on which the spacing and binding depend. The sheets' mixing of states and screening of each other are left out, as are excitons, and an alloy is one ordered cell. All is in VASP, without spin polarisation.", "check_against_measurements": {"summary": "No barrier for electrons was scored against a measurement in this family. Five between dichalcogenides of Mo, W or Pt were missed by 0.07 eV on average (Baranowski 2017, Li 2021, Catanzaro 2023, Zhao 2024, Zhang 2025). The one that was found for another sheet, from MoS₂ into BN, is converted from two measurements for holes that disagree (Xing 2020, Huberich 2026), and the calculation is 1.3 eV under their mean. The barrier for holes failed its check, mostly through doubtful measurements that it missed by up to 2.8 eV, as from WSe₂ into SnS₂ (Zribi 2019). It was 0.4 to 0.5 eV too small into BN from three dichalcogenides (Ulstrup 2019, Sushko 2020, Magorrian 2022), and 0.4 too large from MoSe₂ into PbI₂ (Xiao 2020). From WS₂ into GaS it is 0.97 eV, against 0.58 for stoichiometric GaS and 0.92 for a sulphur-poor film (Lu 2021). The least change below is a guess from those misses. No binding energy was checked.", "properties": {"barrier for electrons": {"bar": "unchecked", "least_change_taken_as_resolved": "0.6 eV"}}, "failed": {"barrier for holes": "an error in a change of 1.12 eV, against a bar of 0.35 and 1.07 for predicting no change, mostly through three doubtful measurements among nine"}}, "caution": "Some of these results are doubtful; see the notes after them.", "first": {"name": "WSSe", "formula": "WSeS", "structure_type": "trigonal prisms, like MoS₂", "edges_against_the_facing_vacuum_eV": {"r2SCAN": {"valence": -5.272, "conduction": -3.432}, "HSE06": {"valence": -5.459, "conduction": -3.272}, "HSE06_with_spin_orbit_shift": {"valence": -5.229, "conduction": -3.325}}, "edges_in_this_cell's_zone": ["K", "K"], "gap_eV": 1.904, "least_direct_gap_eV": 1.904, "vacuum_rise_from_far_to_facing_side_eV": -0.709, "before_relaxing": {"symbols": ["S", "W", "Se"], "cell": [[3.1702, 0.0, 0.0], [-1.5851, 2.745474, 0.0], [0.0, 0.0, 17.387262]], "positions": [[0.0, 1.830316, 7.0], [0.0, 0.0, 8.583144], [0.0, 1.830316, 10.387262]]}, "relaxed": {"symbols": ["S", "W", "Se"], "cell": [[3.237731, 0.0, 0.0], [-1.618866, 2.803957, 0.0], [0.0, 0.0, 17.230382]], "positions": [[-0.0, 1.869305, 7.0], [-0.0, 0.0, 8.529773], [-0.0, 1.869305, 10.230382]]}}, "second": {"name": "GaS", "formula": "GaS", "structure_type": "like GaSe, with pairs of bonded cations", "edges_against_the_facing_vacuum_eV": {"r2SCAN": {"valence": -6.477, "conduction": -3.628}, "HSE06": {"valence": -6.811, "conduction": -3.51}, "HSE06_with_spin_orbit_shift": {"valence": -6.807, "conduction": -3.509}}, "edges_in_this_cell's_zone": ["0.34 Å⁻¹ from Γ", "M"], "gap_eV": 3.297, "least_direct_gap_eV": 3.82, "vacuum_rise_from_far_to_facing_side_eV": 0.0, "before_relaxing": {"symbols": ["S", "Ga", "Ga", "S"], "cell": [[3.4958, 0.0, 0.0], [-1.7479, 3.027452, 0.0], [0.0, 0.0, 18.517846]], "positions": [[0.0, 2.018301, 7.0], [0.0, 0.0, 8.038923], [0.0, 0.0, 10.478923], [0.0, 2.018301, 11.517846]]}, "relaxed": {"symbols": ["S", "Ga", "Ga", "S"], "cell": [[3.574396, 0.0, 0.0], [-1.787198, 3.095518, 0.0], [0.0, 0.0, 18.595889]], "positions": [[-0.0, 2.063679, 7.0], [-0.0, 0.0, 8.078039], [-0.0, 0.0, 10.51785], [-0.0, 2.063679, 11.595889]]}}, "alignment": "type II, with electrons in GaS and holes in WSSe, 1.71 eV apart", "barriers_from_first_into_second_eV": {"electron": -0.196, "hole": 1.59}, "stack": {"principal_strains": [[-0.0131, -0.0131], [0.0136, 0.0136]], "spacing_A": 3.545, "rigid_binding_meV_per_A2": 15.11, "rise_of_second_sheet_by_the_dipole_eV": -0.012, "before_relaxing": {"symbols": ["S", "W", "Se", "S", "W", "Se", "S", "W", "Se", "S", "W", "Se", "S", "W", "Se", "S", "W", "Se", "S", "W", "Se", "S", "W", "Se", "S", "W", "Se", "S", "Ga", "Ga", "S", "S", "Ga", "Ga", "S", "S", "Ga", "Ga", "S", "S", "Ga", "Ga", "S", "S", "Ga", "Ga", "S", "S", "Ga", "Ga", "S", "S", "Ga", "Ga", "S"], "cell": [[9.585934, 0.0, 0.0], [-4.792968, 8.301662, 0.0], [0.0, 0.0, 25.165271]], "positions": [[0.0, 1.844814, 7.0], [0.0, 0.0, 8.529773], [0.0, 1.844814, 10.230382], [-1.597656, 4.612035, 7.0], [-1.597656, 2.767221, 8.529773], [-1.597656, 4.612035, 10.230382], [-3.195311, 7.379256, 7.0], [-3.195312, 5.534441, 8.529773], [-3.195311, 7.379256, 10.230382], [3.195312, 1.844814, 7.0], [3.195311, 0.0, 8.529773], [3.195312, 1.844814, 10.230382], [1.597656, 4.612035, 7.0], [1.597656, 2.767221, 8.529773], [1.597656, 4.612035, 10.230382], [-0.0, 7.379256, 7.0], [-0.0, 5.534441, 8.529773], [-0.0, 7.379256, 10.230382], [6.390623, 1.844814, 7.0], [6.390623, 0.0, 8.529773], [6.390623, 1.844814, 10.230382], [4.792967, 4.612035, 7.0], [4.792967, 2.767221, 8.529773], [4.792967, 4.612035, 10.230382], [3.195311, 7.379256, 7.0], [3.195311, 5.534441, 8.529773], [3.195311, 7.379256, 10.230382], [5.787676, 0.960634, 18.165271], [7.157096, 2.541903, 17.087232], [7.157096, 2.541903, 14.647421], [5.787676, 0.960634, 13.569382], [3.048838, 3.332538, 18.165271], [4.418257, 4.913807, 17.087232], [4.418257, 4.913807, 14.647421], [3.048838, 3.332538, 13.569382], [-2.428839, 8.076345, 18.165271], [3.733548, 1.355952, 17.087232], [3.733548, 1.355952, 14.647421], [-2.428839, 8.076345, 13.569382], [0.309999, 5.704441, 18.165271], [1.679419, 7.28571, 17.087232], [1.679419, 7.28571, 14.647421], [0.309999, 5.704441, 13.569382], [-0.37471, 2.146586, 18.165271], [0.994709, 3.727855, 17.087232], [0.994709, 3.727855, 14.647421], [-0.37471, 2.146586, 13.569382], [3.733547, 6.890393, 18.165271], [0.31, 0.17, 17.087232], [0.31, 0.17, 14.647421], [3.733547, 6.890393, 13.569382], [6.472386, 4.518489, 18.165271], [-1.744129, 6.099759, 17.087232], [-1.744129, 6.099759, 14.647421], [6.472386, 4.518489, 13.569382]]}, "relaxed": {"symbols": ["S", "W", "Se", "S", "W", "Se", "S", "W", "Se", "S", "W", "Se", "S", "W", "Se", "S", "W", "Se", "S", "W", "Se", "S", "W", "Se", "S", "W", "Se", "S", "Ga", "Ga", "S", "S", "Ga", "Ga", "S", "S", "Ga", "Ga", "S", "S", "Ga", "Ga", "S", "S", "Ga", "Ga", "S", "S", "Ga", "Ga", "S", "S", "Ga", "Ga", "S"], "cell": [[9.585934, 0.0, 0.0], [-4.792968, 8.301662, 0.0], [0.0, 0.0, 25.364209]], "positions": [[0.001781, 1.847039, 7.0], [-0.000784, -0.001307, 8.540862], [0.003858, 1.840409, 10.255743], [-1.595614, 4.614327, 7.006987], [-1.595874, 2.768522, 8.546774], [-1.594544, 4.610999, 10.270881], [-3.193036, 7.375601, 7.002195], [6.389955, 5.53196, 8.551073], [-3.201741, 7.375474, 10.263264], [3.199796, 1.845072, 7.006527], [3.194281, -0.001187, 8.551012], [3.19389, 1.840162, 10.271861], [1.596732, 4.613153, 7.007319], [1.600482, 2.766791, 8.548622], [1.598764, 4.611104, 10.271321], [-0.001356, 7.378174, 7.007394], [0.001031, 5.535459, 8.554579], [-0.000999, 7.382012, 10.272252], [6.386745, 1.849247, 7.003798], [6.388181, 0.003287, 8.547684], [6.396598, 1.849275, 10.266625], [4.792008, 4.608305, 7.007381], [4.792414, 2.76792, 8.555255], [4.790394, 4.614701, 10.273208], [3.191074, 7.377912, 7.000821], [3.1944, 5.534485, 8.550413], [3.191016, 7.384833, 10.2587], [5.787999, 0.958171, 18.363447], [7.150267, 2.546289, 17.309742], [7.147315, 2.54897, 14.870843], [5.788176, 0.957409, 13.809248], [3.050552, 3.331344, 18.360526], [4.421134, 4.913034, 17.309307], [4.42169, 4.911033, 14.870686], [3.053285, 3.330569, 13.806952], [-2.431696, 8.073694, 18.36302], [3.733544, 1.34871, 17.309911], [3.734618, 1.346203, 14.869045], [-2.428365, 8.077607, 13.812331], [0.311893, 5.706659, 18.361748], [1.680571, 7.287314, 17.306607], [1.679577, 7.288381, 14.868176], [0.312667, 5.704631, 13.803807], [-0.377275, 2.149915, 18.358479], [0.999526, 3.731642, 17.310922], [1.002685, 3.7335, 14.869877], [-0.380865, 2.151051, 13.827324], [3.731352, 6.888621, 18.362529], [0.304363, 0.169697, 17.310782], [0.303472, 0.169188, 14.870953], [3.736752, 6.884165, 13.817127], [6.474275, 4.521702, 18.364209], [-1.741341, 6.099742, 17.307305], [-1.738505, 6.096868, 14.865343], [6.471115, 4.520604, 13.806155]]}}, "notes_on_the_results": {"warnings": ["One barrier is too near zero for this method to settle the type of alignment."]}, "run_times": ["r²SCAN+rVV10 relaxation of a free sheet in VASP, on 10×10 k-points (3 atoms): 328 s on 16 vCPUs (Intel Xeon).", "r²SCAN and HSE06 bands of a free sheet in VASP, on 18×18 k-points, 2 runs (3 to 4 atoms): 591 to 616 s each on 16 vCPUs (AMD EPYC).", "r²SCAN bands of a free sheet with spin–orbit coupling in VASP, on 36×36 k-points, 2 runs (3 to 4 atoms): 524 to 1,015 s each on 16 vCPUs (AMD EPYC).", "r²SCAN+rVV10 relaxation of a free sheet in VASP, on 9×9 k-points (4 atoms): 364 s on 16 vCPUs (AMD EPYC).", "r²SCAN+rVV10 search for the stack's spacing in VASP, on 3×3 k-points (55 atoms): 2,827 s on 16 vCPUs (AMD EPYC).", "r²SCAN+rVV10 relaxation of the stack in VASP, on 3×3 k-points (55 atoms): 3,855 s on 16 vCPUs (AMD EPYC).", "r²SCAN+rVV10 energy and dipole of the stack in VASP, on 3×3 k-points (55 atoms): 1,283 s on 16 vCPUs (Intel Xeon).", "r²SCAN+rVV10 energy and dipole of the stack's lower sheet in VASP, on 3×3 k-points (27 atoms): 369 s on 16 vCPUs (AMD EPYC).", "r²SCAN+rVV10 energy and dipole of the stack's upper sheet in VASP, on 3×3 k-points (28 atoms): 941 s on 16 vCPUs (AMD EPYC)."]}